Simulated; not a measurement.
{"formula": "SrSnSe2F", "space_group": "P4/nmm", "property": "Mössbauer parameters", "of": {"nucleus": "119Sn"}, "method": {"name": "r²SCAN", "program": "dft", "known_error": "In our tests its isomer shifts missed 27 measured ones by 0.12 mm/s on average, and its splittings were typically a quarter off, and too large for tin(II)."}, "notes": ["The parameters are for atoms at rest. Velocities are for the γ ray of 23.87 keV. The splitting has the sign of eQVzz, for the excited level's tabulated quadrupole moment Q of −132 mb (Stone, IAEA, INDC(NDS)-0833, 2021).", "The isomer shift is against CaSnO₃ or SnO₂, from the density at the nucleus by a straight line that is fitted to the measured shifts of 27 sites. How well it ranks similar crystals hasn't been tested.", "Spin–orbit coupling is left out, which can move the gradients at and beside Sn. In our tests it moved some heavy elements' by next to nothing, and Bi's in Bi₂Se₃ by over half."], "values": {"sites": {"Sn": {"isomer_shift_mm_per_s": 2.54, "quadrupole_splitting_mm_per_s": 1.25, "Vzz_1e21_V_per_m2": -15.0, "asymmetry": 0, "Vzz_axis": "along c (towards a neighbouring Se)"}}}, "structure": {"origin_choice": 2, "cell": {"a": 4.001, "c": 15.12}, "sites": [["Sr", "2c", 0.25, 0.25, 0.0963], ["Sn", "2c", 0.25, 0.25, 0.6427], ["Se", "2c", 0.25, 0.25, 0.3975], ["Se", "2c", 0.25, 0.25, 0.8101], ["F", "2a", 0.75, 0.25, 0]], "relaxed_in": "r²SCAN", "starting_structure": "a calculated one from the Alexandria database"}, "ground_state": {"method": "r²SCAN", "program": "dft", "energy_above_hull_meV_per_atom": 44, "magnetic_order": "none"}, "notes_on_the_results": {"notes": ["By Löwdin's projections, Sn's valence shell holds 1.56 s and 1.90 p electrons, of which the p orbital along the axis of Vzz holds 0.68 electrons, and the two across it 0.61 each on average. These counts move charge from anions to cations, so they compare only between sites with like neighbours, and to about 0.03 electron. In our tests an imbalance of under 0.2 electron followed the gradient poorly. In a few test crystals an s electron was worth about +3.6 mm/s of shift, and a p electron −0.4."]}, "run_times": {"this_property": ["r²SCAN single point with electric field gradients (10 atoms, 1,600 k-points): 17 s on 16 vCPUs (AMD EPYC).", "r²SCAN single point with electric field gradients (10 atoms, 726 k-points): 25 s on 4 vCPUs (AMD EPYC).", "r²SCAN single point (10 atoms, 392 k-points): 27 s on 4 vCPUs (AMD EPYC).", "Together these used 8.0 vCPU-minutes."]}}